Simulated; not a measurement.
{"formula": "CsRb2Ag3Sb2", "space_group": "R-3m", "property": "effective masses", "method": {"name": "r²SCAN+rVV10 without spin–orbit coupling or phonons, as the bare bands' conductivity masses, averaged over each edge's carriers at 300 K", "program": "The DFT code and BoltzTraP2 26.3.1", "known_error": "In our tests against HSE06 with spin–orbit coupling, r²SCAN's mean masses were 8% off for the electrons of 12 semiconductors and 13% off for the holes of nine, which were mostly too light."}, "notes": ["A carrier's mass is the harmonic mean over directions.", "The distance to the next band is the least at one k-point, among the states within 0.1 eV of the edge.", "Spin–orbit coupling on its heavy atoms can change the masses markedly.", "Coordinates of k are in the reciprocal axes of the conventional cell.", "The remaining notes are on the crystal's structure and ground state.", "The gap in r²SCAN+rVV10 is typically 20 to 30% too narrow, by our tests."], "values": {"electron_mass_mₑ": 0.33, "electron_masses_by_direction_mₑ": {"in the ab plane": 0.26, "along c": 0.68}, "electron_density_of_states_mass_mₑ": 0.35, "effective_density_of_conduction_states_at_300_K_per_cm3": 5.2e+18, "conduction_bottom_at": "zone-boundary point k = (0, 0, 1.5)", "distance_to_the_next_conduction_band_eV": 0.66, "hole_mass_mₑ": 0.76, "hole_masses_by_direction_mₑ": {"in the ab plane": 1.0, "along c": 0.52}, "hole_density_of_states_mass_mₑ": 3.8, "effective_density_of_valence_states_at_300_K_per_cm3": 1.9e+20, "valence_top_at": "near k = (0.14, 0.43, 1)", "distance_to_the_next_valence_band_eV": 0.17}, "structure": {"cell": {"a": 6.372, "c": 22.941}, "sites": [["Cs", "3a", 0, 0, 0], ["Rb", "6c", 0, 0, 0.4139], ["Ag", "9d", 0.5, 0, 0.5], ["Sb", "6c", 0, 0, 0.2531]], "relaxed_in": "r²SCAN+rVV10", "starting_structure": "a calculated one from the Open Quantum Materials Database"}, "ground_state": {"method": "r²SCAN+rVV10", "program": "dft", "energy_above_hull_meV_per_atom": 0, "magnetic_order": "none"}, "run_times": {"this_property": ["r²SCAN+rVV10 single point with band energies, 2 runs (8 atoms, 36 k-points): 6 s (bands at 1 k-point) and 13 s (bands at 32 k-points) on 4 vCPUs (AMD EPYC).", "r²SCAN+rVV10 single point with band energies, 5 runs (8 atoms, 36 k-points): from 10 s (bands at 254 k-points) to 13 s (bands at 320 k-points) on 16 vCPUs, summing to 59 s.", "BoltzTraP2, band interpolation and Boltzmann transport (8 atoms, 4 bands, 576 irreducible k-points): 17 s on 4 vCPUs (Intel Xeon).", "Together these used 18 vCPU-minutes."]}}